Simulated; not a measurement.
{"formula": "Fe3Al2Si4", "space_group": "Cmcm", "property": "a calculation that gave no result", "of": {"calculation": "a core-hole calculation", "settings": {"element": "Al", "functional": "hse06"}}, "method": {"name": "a core-hole calculation in HSE06, for the crystal as relaxed in r²SCAN", "program": "dft"}, "notes": ["The remaining notes are on the crystal's structure and ground state.", "r²SCAN puts the magnetic metals Cr, Fe and Co too low in energy beside many of their compounds, so one that has been made can seem unstable, most of all where that element is among its competing phases."], "structure": {"cell": {"a": 3.626, "b": 12.121, "c": 9.977}, "sites": [["Fe", "4c", 0, 0.1471, 0.25], ["Fe", "8f", 0, 0.35, 0.1258], ["Al", "8f", 0, 0.4425, 0.6097], ["Si", "4c", 0, 0.7585, 0.25], ["Si", "4c", 0, 0.9539, 0.25], ["Si", "8f", 0, 0.1809, 0.0134]], "relaxed_in": "r²SCAN", "starting_structure": "a measured one from the Crystallography Open Database"}, "ground_state": {"method": "r²SCAN", "program": "dft", "energy_above_hull_meV_per_atom": 26, "magnetic_order": "none"}, "notes_on_the_results": {"notes": ["The DFT code gave no binding energy, since with the hole the supercell's moments or occupations changed by more than it allows for a hole."]}, "run_times": {"this_calculation": ["HSE06 single point (18 atoms, 108 k-points): 22 s on 16 vCPUs (AMD EPYC).", "HSE06 ΔSCF core-level binding energy from a ground state and a spin-polarised core-hole run, with its final state rejected (54 atoms, 36 k-points): 4.9 h on 32 vCPUs (AMD EPYC).", "Together these used 156 vCPU-hours."]}}